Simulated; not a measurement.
{"formula": "NiPt6Cu2", "space_group": "Fmmm", "property": "plasma frequency and Fermi velocity", "method": {"name": "r²SCAN", "program": "The DFT code and BoltzTraP2 26.3.1", "known_error": "In our tests on 28 metals, its plasma frequencies missed the measured ones by 13% in the median and were mostly too high, most of all in the magnets Fe and FeSn, at 1.7 and 2.6 times the measured."}, "notes": ["BoltzTraP2 interpolated the bands from 6825 irreducible k-points. The sums over the Fermi surface are at 300 K, without spin–orbit coupling. The plasma frequency is Drude's, unscreened. All electrons are taken to have one mean free path λ, which isn't calculated. Correlations that make electrons heavier are left out.", "These are the figures of the magnetic order that is given, and can change much with that order.", "The remaining notes are on the crystal's structure and ground state.", "r²SCAN can give a metal moments that are too large, or that the real one lacks, and can choose the wrong order."], "values": {"plasma_frequency_eV": 4.56, "rms_fermi_velocity_1e5_m_per_s": 3.62, "resistivity_times_mean_free_path_1e-16_ohm_m2": 10.4, "lowest_plasma_frequency_eV": 2.74, "highest_plasma_frequency_eV": 5.32, "resistivity_times_mean_free_path_along_best_axis_1e-16_ohm_m2": 8.09, "resistivity_times_mean_free_path_along_worst_axis_1e-16_ohm_m2": 21.2}, "structure": {"cell": {"a": 3.879, "b": 11.196, "c": 11.61}, "sites": [["Ni", "4a", 0, 0, 0], ["Pt", "8h", 0, 0.3425, 0], ["Pt", "16m", 0, 0.1589, 0.1661], ["Cu", "8i", 0, 0, 0.3321]], "relaxed_in": "r²SCAN", "starting_structure": "a calculated one from the Alexandria database"}, "ground_state": {"method": "r²SCAN", "program": "dft", "energy_above_hull_meV_per_atom": 34, "magnetic_order": "antiferromagnetic"}, "notes_on_the_results": {"notes": ["The plasma frequency is 5.32 eV along a, 5.17 along c and 2.74 along b, with a root mean square of 4.56. On their own k-mesh, these sums have 0.85 states per eV and atom at the Fermi level.", "The resistivity times λ is 8.09 × 10⁻¹⁶ Ω m² along a, 8.59 along c and 21.2 along b, with a harmonic mean of 10.4."]}, "run_times": {"this_property": ["r²SCAN single point with band energies, 54 runs (18 atoms, 324 k-points, spin-polarised): from 38 s (bands at 66 k-points) to 3.5 min (bands at 160 k-points) on 16 vCPUs, summing to 67 min.", "BoltzTraP2, band interpolation and Boltzmann transport, 5 runs (18 atoms): from 8 s (32 bands, 66 irreducible k-points) to 48 s (34 bands, 2,502 irreducible k-points) on 4 vCPUs (Intel Xeon), summing to 93 s.", "BoltzTraP2, band interpolation and Boltzmann transport (18 atoms, 34 bands, 6,825 irreducible k-points): 2.9 min on 32 vCPUs (Intel Xeon).", "Together these used 19 vCPU-hours."]}}